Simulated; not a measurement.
{"step": "CH3CH2CH2CH2* → CH3CH2CHCH2* + H*", "face": "Ru(10-15)", "about": "Part of a network of reactions for the thermal atomic layer deposition of Ru on itself. The slab was cut from the crystal at rev-vdW-DF2's lattice (a = 2.711, c = 4.276 Å), and is 7.2 Å thick, with its lowest 50% of atoms held. It has narrow (0001) terraces, between steps of both close-packed sorts. In rev-vdW-DF2's tests of this slab with Cl, CO and an adatom, a finer k-mesh than the energies' moved an energy of adsorption by up to 0.01 eV (0.6%), a wider cell (where the site was the same) by 0.01 eV (0.6%), and more held layers by 0.13 eV (7.0%), where the percentages are of those energies' mean size.", "method": "Plane-wave PAW DFT in our DFT code. rev-vdW-DF2 made the structures and vibrations, from starts that learned potentials proposed, and r²SCAN+rVV10, optB88-vdW and RPBE are single points on those structures. optB88-vdW is close kin to rev-vdW-DF2, so their agreement shows little, and RPBE has no dispersion, so it binds large fragments too weakly. A star marks what is adsorbed. Each fragment is alone in its cell on a clean face, where a film that grows is crowded and rough. Energies are electronic, with no zero-point energy unless they say so. The slab is Ru80, with its lowest 40 atoms held, in a cell of 1.35 nm² by 25 Å, with a dipole correction. Its k-mesh is 2×2 shifted for structures and 3×3 for energies, which are extrapolated from a Gaussian smearing of 0.2 eV. Each energy had a search for lower electronic states. rev-vdW-DF2's also tested for a magnet, and the other methods have spin only where it found one. Wavenumbers are with the slab held still, so by the reduced mass the stretch of a bond to one of its atoms is too low, by up to about half where that atom is much the lighter. Reactants and products are each at their lowest found, and apart, from runs that aren't among those timed here. Atoms count as bonded within 1.22 times the sum of their covalent radii plus 0.1 Å, and hollows of different stacking aren't told apart.", "search": "The learned potential PET-MAD began 18 scans and 40 guesses with the bonds half made, and refined the lowest, which it also tried at 24 other places. Another learned potential climbed from 32 copies of the lowest tops. DFT tried 4 of the lowest paths, and a lower one may exist. Moves between sites and conformers are taken to be faster than the step. One calculator jumped between all these structures, which is the likely cause of any warning on its trajectory's energy.", "known_errors": ["Against 15 barriers of small molecules on Ru, Rh, Ir and NiAl, derived from measurements (three are those of functionals that match molecular beams, one of them RPBE), the mean absolute error was 0.41 eV (46% of the mean size) in rev-vdW-DF2, 0.50 (55%) in r²SCAN+rVV10, 0.35 (39%) in optB88-vdW and 0.16 (18%) in RPBE. On average rev-vdW-DF2 put the 7 from the gas 0.56 eV (77%) too low, the 5 splittings on the surface 0.29 eV (31%) too low and the 3 recombinations 0.28 eV (22%) too high. In rev-vdW-DF2, 29 differences between them of over 0.2 eV (0.87 on average) were 58% off, and 86% had the right sign. So rev-vdW-DF2 missed our pass mark (0.2 eV and 25%, with differences under 50% off and 85% right in sign). RPBE met it. Trends between faces are barely tested. No measured case had a halogen, a precursor or a large ligand, or was on Mo or a silicide.", "A random 162 steps were searched again on PET-MAD alone, about three times as hard and from another seed. In rev-vdW-DF2 its top was over 0.1 eV lower (about 14% of a typical barrier) in 24, and that much higher in 11. Only 10 of the lower ones were converged saddles that lead to the products, and those were at most 0.5 eV lower.", "As a test of the program alone, VASP made r²SCAN+rVV10 single points on the same structures for 1099 steps of smaller fragments without spin. Its barriers differed from our DFT code's by a mean 0.004 eV (0.6% of their mean size), and by at most 0.03."], "outcome": "The top is a saddle that was converged on DFT's forces, with a negative curvature along its mode. DFT relaxations from its two sides gave the structures before and after it. Those could stop at 0.05 eV/Å, so either may be a shelf and no true minimum.", "top_above_the_reactants_eV": {"rev-vdW-DF2": 0.06, "r²SCAN+rVV10": 0.05, "optB88-vdW": 0.09, "RPBE": 0.09, "range": "0.04 eV, of values near zero (0.04 eV without RPBE)"}, "reaction_energy_eV": {"rev-vdW-DF2": -0.64, "r²SCAN+rVV10": -0.74, "optB88-vdW": -0.61, "RPBE": -0.49, "range": "0.25 eV, 40% of their mean size (0.13 eV without RPBE)", "signs": "agree"}, "rates": {"about": "By transition-state theory, at kT/h over the highest in free energy of the top and the two sides, with no tunnelling, diffusion or count of equivalent paths. Where two fragments meet, a constant is per site, and is to be multiplied by both coverages. The adsorbate's atoms vibrate harmonically on a rigid slab, with imaginary modes and those under 50 cm⁻¹ raised to that, which understates the entropy of what is loosely bound.", "°C": [200, 300, 400], "forward": {"rev-vdW-DF2_zero_point_change_to_the_top_eV": -0.1, "rev-vdW-DF2_prefactor_over_the_top_at_300_°C_per_s": "7.5e+12", "log10_rate_constant_per_s": {"rev-vdW-DF2": [13.0, 13.1, 13.1], "r²SCAN+rVV10": [13.0, 13.1, 13.1], "optB88-vdW": [12.8, 12.9, 13.0], "RPBE": [12.8, 12.9, 13.0], "range": [0.2, 0.2, 0.1], "range_without_RPBE": [0.2, 0.2, 0.1]}}, "backward": {"rev-vdW-DF2_zero_point_change_to_the_top_eV": 0.01, "rev-vdW-DF2_prefactor_over_the_top_at_300_°C_per_s": "1.5e+13", "log10_rate_constant_per_s": {"rev-vdW-DF2": [5.4, 6.8, 7.8], "r²SCAN+rVV10": [4.3, 5.9, 7.1], "optB88-vdW": [5.6, 6.9, 7.9], "RPBE": [6.8, 7.9, 8.7], "range": [2.5, 2.0, 1.6], "range_without_RPBE": [1.3, 1.0, 0.8]}}}, "in_rev-vdW-DF2": {"apart": {"CH3CH2CH2CH2*": "C to 2 Ru; C to 1 Ru; H to 1 Ru", "CH3CH2CHCH2*": "C to 2 Ru; C to 1 Ru; H to 1 Ru", "H*": "H to 2 Ru"}, "along_the_path": {"before": {"eV_against_the_top_on_the_structures_mesh": -0.05, "parting_C4–H5_Å": 1.23, "bonded": "C to 2 Ru; C to 1 Ru; H to 1 Ru"}, "top": {"eV_against_the_top_on_the_structures_mesh": 0.0, "parting_C4–H5_Å": 1.46, "bonded": "C to 2 Ru; C to 1 Ru; H to 1 Ru"}, "after": {"eV_against_the_top_on_the_structures_mesh": -0.49, "parting_C4–H5_Å": 2.56, "bonded": "C to 2 Ru; C to 1 Ru; H to 3 Ru"}}, "at_the_top": {"bonds_to_the_slab_Å": {"C1–Ru(s)": [2.22, 2.35], "C4–Ru(s)": [2.26], "H5–Ru(s)": [1.72]}, "own_bonds_Å": {"C1–C4": 1.47, "C4–C7": 1.52, "C7–C10": 1.52}, "bader_charge_e": -0.23, "bader_charges_e": {"C1": -0.25, "C4": -0.08, "C7": 0.06, "C10": 0.02}, "work_function_eV": {"clean": 4.87, "with_it": 4.27}, "d_band_centre_of_the_bonded_atoms_when_clean_eV": -1.32, "largest_move_of_a_slab_atom_Å": 0.08, "wavenumbers_cm-1": "686i 25 66 95 124 156 246 300 372 454 470 592 662 771 837 948 982 1010 1028 1103 1108 1166 1239 1264 1331 1345 1363 1395 1417 1432 1739 2726 2750 2912 2950 2969 2984 3016 3017", "structure_Å": "C1 0.00 0.00 1.65; H2 -1.09 0.12 1.71; H3 0.56 0.89 2.03; C4 0.50 -1.28 2.17; H5 1.09 -2.24 1.25; H6 1.44 -1.20 2.74; C7 -0.52 -2.22 2.80; H8 -1.44 -2.20 2.19; H9 -0.79 -1.79 3.79; C10 -0.04 -3.65 2.98; H11 0.92 -3.70 3.52; H12 0.10 -4.15 1.99; H13 -0.77 -4.26 3.52; Ru(s) 0.47 1.48 -0.11; Ru(s) 0.72 -1.20 -0.08"}}, "run_times": ["a search for a fragment's poses with the learned potential PET-MAD (93 atoms): 556 s on 16 vCPUs (AMD EPYC).", "a search for a step's saddles with the learned potential PET-MAD (93 atoms): 1,207 s on 16 vCPUs (AMD EPYC).", "rev-vdW-DF2 search for a saddle and its ends in our DFT code, with the learned potential PET-MAD choosing the steps, 2 runs (93 atoms): 1,227 to 1,945 s each on 16 vCPUs (Intel Xeon).", "rev-vdW-DF2 relaxation of a slab in our DFT code (80 atoms): 45 s on 16 vCPUs (AMD EPYC).", "rev-vdW-DF2 single point on a slab in our DFT code, with a search for lower electronic states, 3 runs (80 to 93 atoms): 31 to 1,040 s each on 16 vCPUs (AMD EPYC, Intel Xeon).", "r²SCAN+rVV10 single point on a slab in our DFT code, with a search for lower electronic states, 2 runs (80 to 93 atoms): 170 to 267 s each on 16 vCPUs (AMD EPYC).", "optB88-vdW single point on a slab in our DFT code, with a search for lower electronic states, 2 runs (80 to 93 atoms): 45 to 102 s each on 16 vCPUs (AMD EPYC).", "RPBE single point on a slab in our DFT code, with a search for lower electronic states, 2 runs (80 to 93 atoms): 39 to 92 s each on 16 vCPUs (AMD EPYC).", "searches for saddles and their ends with a learned potential, and not DFT (93 atoms): 23 s on one shared H100.", "rev-vdW-DF2 force constants of an adsorbate by finite differences in our DFT code, 3 runs (93 atoms): 644 to 1,292 s each on 16 vCPUs (AMD EPYC, Intel Xeon)."]}